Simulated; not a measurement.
{"material": "In₀.₁₂₅Al₀.₈₇₅N/Al₀.₆₈₇₅Ga₀.₃₁₂₅N on GaN(0001)", "family": "junctions of wurtzite nitrides and oxides", "design": {"substrate": "GaN", "face": "0001", "first": "In0.125Al0.875N", "second": "Al0.6875Ga0.3125N"}, "junction": "In₀.₁₂₅Al₀.₈₇₅N/Al₀.₆₈₇₅Ga₀.₃₁₂₅N on GaN(0001)", "substrate": "GaN", "face": "0001", "method": "VASP. Each layer is strained to the substrate's lattice and relaxed in r²SCAN+rVV10. Its band edges are HSE06's, plus the shift that spin–orbit coupling gives the valence edge in r²SCAN. A superlattice of the two, relaxed in r²SCAN, lines them up. An alloy's conduction edge is the centre of its lowest unfolded valley.", "check_against_measurements": {"summary": "Against ten measured wurtzite junctions, all with GaN or ZnO as one side, changes in the barrier for holes were worse than predicting none. That comes from ScAlN on GaN, which missed a second-hand value (Jin et al., 2020, as quoted by Lonergan et al., 2026) by 0.79 eV. Our DFT code gives the same barrier within 0.01, and the cause is unchecked. Scandium was left out of these rules after that was seen. The other nine missed by 0.07 on average, where their measured barriers average only 0.11 and none is over 0.25, so they miss the bar too. Of four barriers for electrons, two came out at about half the measured value, and one at over twice it. Larger barriers are unchecked, and the gaps weren't scored.", "properties": {"barrier for electrons": {"bar": "missed, with only four measured junctions against the six needed, which were 0.18 eV off on barriers that average 0.33", "least_change_taken_as_resolved": "0.35 eV"}, "barrier for holes": {"bar": "missed, with an error in a change of 0.25 eV, or 0.09 without one junction with scandium, where predicting no change has 0.17 and the bar is half of that", "least_change_taken_as_resolved": "0.35 eV"}}, "failed": {"barrier for holes, counting one junction with scandium, which was then left out of the family": "an error in a change of 0.25 eV, against a bar of 0.09 and 0.17 for predicting no change"}}, "limits": "The atoms are at rest and the interfaces abrupt. Each layer is taken as coherent and uniform, whether or not it could be grown so. This method's gaps are mostly too small, by up to about 0.3 eV in cubic III–V compounds, 0.5 in cubic II–VI ones and 0.9 in ZnO, so it can close a narrow gap that is really open. On this polar face the layers' polarisation gives them fields. The barriers are the steps at the interfaces, without those. An alloy's small cell can split its top valence bands without any strain, which lifts its valence edge. The small cell also mixes the valleys, so the conduction edge can lie 0.3 eV above the cell's lowest level, and is then uncertain by about 0.1. The line-up is the mean over two cuts of the alloy's cell, of which the first is shown.", "definition": "A barrier is the step in energy that a carrier meets in passing from the first layer into the second, as the mean of the superlattice's two interfaces. For electrons it is the second layer's conduction edge less the first's, and for holes the first layer's valence edge less the second's.", "barriers_eV": {"HSE06": {"electrons": 0.155, "holes": -0.045}, "HSE06 with spin–orbit coupling": {"electrons": 0.155, "holes": -0.046}}, "alignment_as_calculated": "of type II, with electrons in the first layer and holes in the second, whose edges lie 4.29 eV apart, though its smaller barrier is near enough to zero for the method's error to change the type", "fields_along_0001_in_the_superlattices_layers_MV_per_cm": [0.3, -0.1], "first_layer": {"material": "In0.125Al0.875N", "cell": "one special quasirandom structure of 32 atoms", "unstrained_a_by_Vegards_law_A": 3.157, "mean_strain_in_plane_percent": 0.79, "strain_along_growth_axis_percent": -0.35, "mean_tensile_stress_in_plane_GPa": 3.5, "mean_bond_lengths_A": {"Al–N": 1.909, "In–N": 2.1}, "band_gap_eV": {"HSE06": 4.338, "HSE06 with spin–orbit coupling": 4.338}, "HSE06_valleys_above_conduction_edge_eV": {"Γ": [0.0], "U": [1.48, 1.49, 1.48], "K": [1.84], "M": [2.26, 2.24, 2.26]}, "r2SCAN_splitting_of_top_two_valence_bands_by_strain_and_the_cells_low_symmetry_eV": 0.122, "structure_before_relaxing": {"cell_A": [[6.364, 0.0, 0.0], [-3.182, 5.511, 0.0], [0.0, 0.0, 10.078]], "symbols": ["In", "N", "Al", "N", "Al", "N", "Al", "N", "Al", "N", "In", "N", "Al", "N", "Al", "N", "Al", "N", "Al", "N", "Al", "N", "Al", "N", "Al", "N", "Al", "N", "Al", "N", "Al", "N"], "positions_A": [[0.0, 1.837, 1.26], [0.0, 1.837, 3.149], [1.591, 0.919, 3.779], [1.591, 0.919, 0.63], [0.0, 1.837, 6.299], [0.0, 1.837, 8.189], [1.591, 0.919, 8.818], [1.591, 0.919, 5.669], [-1.591, 4.593, 1.26], [-1.591, 4.593, 3.149], [0.0, 3.674, 3.779], [0.0, 3.674, 0.63], [-1.591, 4.593, 6.299], [-1.591, 4.593, 8.189], [0.0, 3.674, 8.818], [0.0, 3.674, 5.669], [3.182, 1.837, 1.26], [3.182, 1.837, 3.149], [4.773, 0.919, 3.779], [4.773, 0.919, 0.63], [3.182, 1.837, 6.299], [3.182, 1.837, 8.189], [4.773, 0.919, 8.818], [4.773, 0.919, 5.669], [1.591, 4.593, 1.26], [1.591, 4.593, 3.149], [3.182, 3.674, 3.779], [3.182, 3.674, 0.63], [1.591, 4.593, 6.299], [1.591, 4.593, 8.189], [3.182, 3.674, 8.818], [3.182, 3.674, 5.669]]}, "structure_after_relaxing": {"cell_A": [[6.364, 0.0, 0.0], [-3.182, 5.511, 0.0], [0.0, 0.0, 10.091]], "symbols": ["In", "N", "Al", "N", "Al", "N", "Al", "N", "Al", "N", "In", "N", "Al", "N", "Al", "N", "Al", "N", "Al", "N", "Al", "N", "Al", "N", "Al", "N", "Al", "N", "Al", "N", "Al", "N"], "positions_A": [[-0.0, 1.823, 1.212], [-0.0, 1.698, 3.331], [1.598, 0.904, 3.81], [1.73, 0.857, 0.556], [-0.0, 1.807, 6.335], [-0.0, 1.82, 8.252], [1.617, 0.911, 8.773], [1.601, 0.899, 5.729], [-1.598, 4.612, 1.183], [-1.717, 4.679, 3.086], [0.0, 3.72, 3.814], [0.0, 3.822, 0.577], [-1.614, 4.589, 6.344], [-1.616, 4.591, 8.229], [0.0, 3.694, 8.759], [-0.0, 3.671, 5.941], [3.182, 1.826, 1.23], [3.182, 1.835, 3.18], [4.766, 0.904, 3.81], [4.634, 0.857, 0.556], [3.182, 1.84, 6.282], [3.182, 1.85, 8.177], [4.747, 0.911, 8.773], [4.763, 0.899, 5.729], [1.598, 4.612, 1.183], [1.717, 4.679, 3.086], [3.182, 3.693, 3.738], [3.182, 3.661, 0.63], [1.614, 4.589, 6.344], [1.616, 4.591, 8.229], [3.182, 3.663, 8.812], [3.182, 3.676, 5.674]]}}, "second_layer": {"material": "Al0.6875Ga0.3125N", "cell": "one special quasirandom structure of 32 atoms", "unstrained_a_by_Vegards_law_A": 3.127, "mean_strain_in_plane_percent": 1.76, "strain_along_growth_axis_percent": -0.78, "mean_tensile_stress_in_plane_GPa": 8.1, "mean_bond_lengths_A": {"Al–N": 1.91, "Ga–N": 1.959}, "band_gap_eV": {"HSE06": 4.448, "HSE06 with spin–orbit coupling": 4.447}, "HSE06_valleys_above_conduction_edge_eV": {"Γ": [0.0], "U": [1.41, 1.42, 1.42], "K": [1.91], "M": [2.0, 2.0, 2.01]}, "r2SCAN_splitting_of_top_two_valence_bands_by_strain_and_the_cells_low_symmetry_eV": 0.173, "structure_before_relaxing": {"cell_A": [[6.364, 0.0, 0.0], [-3.182, 5.511, 0.0], [0.0, 0.0, 9.967]], "symbols": ["Al", "N", "Al", "N", "Al", "N", "Ga", "N", "Al", "N", "Al", "N", "Al", "N", "Ga", "N", "Al", "N", "Ga", "N", "Al", "N", "Ga", "N", "Ga", "N", "Al", "N", "Al", "N", "Al", "N"], "positions_A": [[0.0, 1.837, 1.246], [0.0, 1.837, 3.115], [1.591, 0.919, 3.738], [1.591, 0.919, 0.623], [0.0, 1.837, 6.229], [0.0, 1.837, 8.098], [1.591, 0.919, 8.721], [1.591, 0.919, 5.607], [-1.591, 4.593, 1.246], [-1.591, 4.593, 3.115], [0.0, 3.674, 3.738], [0.0, 3.674, 0.623], [-1.591, 4.593, 6.229], [-1.591, 4.593, 8.098], [0.0, 3.674, 8.721], [0.0, 3.674, 5.607], [3.182, 1.837, 1.246], [3.182, 1.837, 3.115], [4.773, 0.919, 3.738], [4.773, 0.919, 0.623], [3.182, 1.837, 6.229], [3.182, 1.837, 8.098], [4.773, 0.919, 8.721], [4.773, 0.919, 5.607], [1.591, 4.593, 1.246], [1.591, 4.593, 3.115], [3.182, 3.674, 3.738], [3.182, 3.674, 0.623], [1.591, 4.593, 6.229], [1.591, 4.593, 8.098], [3.182, 3.674, 8.721], [3.182, 3.674, 5.607]]}, "structure_after_relaxing": {"cell_A": [[6.364, 0.0, 0.0], [-3.182, 5.511, 0.0], [0.0, 0.0, 9.993]], "symbols": ["Al", "N", "Al", "N", "Al", "N", "Ga", "N", "Al", "N", "Al", "N", "Al", "N", "Ga", "N", "Al", "N", "Ga", "N", "Al", "N", "Ga", "N", "Ga", "N", "Al", "N", "Al", "N", "Al", "N"], "positions_A": [[0.004, 1.838, 1.248], [0.035, 1.859, 3.147], [1.593, 0.918, 3.724], [1.591, 0.915, 0.702], [0.007, 1.839, 6.196], [0.006, 1.837, 8.085], [1.591, 0.915, 8.723], [1.594, 0.917, 5.628], [-1.595, 4.59, 1.248], [-1.594, 4.591, 3.158], [-0.006, 3.674, 3.734], [-0.038, 3.655, 0.682], [-1.594, 4.593, 6.197], [-1.627, 4.575, 8.096], [-0.005, 3.675, 8.713], [-0.002, 3.676, 5.637], [3.179, 1.844, 1.236], [3.146, 1.863, 3.136], [4.77, 0.925, 3.737], [4.774, 0.959, 0.686], [3.175, 1.842, 6.21], [3.176, 1.878, 8.107], [4.773, 0.921, 8.711], [4.77, 0.919, 5.693], [1.598, 4.586, 1.238], [1.593, 4.552, 3.193], [3.187, 3.672, 3.738], [3.223, 3.655, 0.626], [1.593, 4.585, 6.208], [1.626, 4.57, 8.112], [3.186, 3.674, 8.714], [3.184, 3.672, 5.634]]}}, "superlattice_before_relaxing": {"cell_A": [[6.364, 0.0, 0.0], [-3.182, 5.511, 0.0], [0.0, 0.0, 30.126]], "symbols": ["In", "N", "Al", "N", "Al", "N", "Al", "N", "Al", "N", "In", "N", "Al", "N", "Al", "N", "Al", "N", "Al", "N", "Al", "N", "Al", "N", "Al", "N", "Al", "N", "Al", "N", "Al", "N", "In", "N", "Al", "N", "Al", "N", "In", "N", "Al", "N", "Al", "N", "Al", "N", "Al", "N", "Al", "N", "Al", "N", "Al", "N", "Ga", "N", "Al", "N", "Al", "N", "Al", "N", "Ga", "N", "Al", "N", "Ga", "N", "Al", "N", "Ga", "N", "Ga", "N", "Al", "N", "Al", "N", "Al", "N", "Al", "N", "Al", "N", "Al", "N", "Al", "N", "Al", "N", "Ga", "N", "Ga", "N", "Al", "N"], "positions_A": [[-0.0, 1.823, 1.212], [-0.0, 1.698, 3.331], [1.598, 0.904, 3.81], [1.73, 0.857, 0.556], [-0.0, 1.807, 6.335], [-0.0, 1.82, 8.252], [1.617, 0.911, 8.773], [1.601, 0.899, 5.729], [-1.598, 4.612, 1.183], [-1.717, 4.679, 3.086], [-0.0, 3.72, 3.814], [-0.0, 3.822, 0.577], [-1.614, 4.589, 6.344], [-1.616, 4.591, 8.229], [-0.0, 3.694, 8.759], [-0.0, 3.671, 5.941], [3.182, 1.826, 1.23], [3.182, 1.835, 3.18], [4.766, 0.904, 3.81], [4.634, 0.857, 0.556], [3.182, 1.84, 6.282], [3.182, 1.85, 8.177], [4.747, 0.911, 8.773], [4.763, 0.899, 5.729], [1.598, 4.612, 1.183], [1.717, 4.679, 3.086], [3.182, 3.693, 3.738], [3.182, 3.661, 0.63], [1.614, 4.589, 6.344], [1.616, 4.591, 8.229], [3.182, 3.663, 8.812], [3.182, 3.676, 5.674], [-0.0, 1.823, 11.303], [-0.0, 1.698, 13.422], [1.598, 0.904, 13.901], [1.73, 0.857, 10.647], [-1.598, 4.612, 11.274], [-1.717, 4.679, 13.177], [-0.0, 3.72, 13.905], [-0.0, 3.822, 10.668], [3.182, 1.826, 11.321], [3.182, 1.835, 13.271], [4.766, 0.904, 13.901], [4.634, 0.857, 10.647], [1.598, 4.612, 11.274], [1.717, 4.679, 13.177], [3.182, 3.693, 13.83], [3.182, 3.661, 10.722], [0.004, 1.838, 16.385], [0.035, 1.859, 18.283], [1.593, 0.918, 18.86], [1.591, 0.915, 15.839], [0.007, 1.839, 21.333], [0.006, 1.837, 23.221], [1.591, 0.915, 23.86], [1.594, 0.917, 20.765], [-1.595, 4.59, 16.384], [-1.594, 4.591, 18.295], [-0.006, 3.674, 18.871], [-0.038, 3.655, 15.818], [-1.594, 4.593, 21.333], [-1.627, 4.575, 23.233], [-0.005, 3.675, 23.85], [-0.002, 3.676, 20.773], [3.179, 1.844, 16.373], [3.146, 1.863, 18.273], [4.77, 0.925, 18.873], [4.774, 0.959, 15.823], [3.175, 1.842, 21.347], [3.176, 1.878, 23.244], [4.773, 0.921, 23.847], [4.77, 0.919, 20.83], [1.598, 4.586, 16.375], [1.593, 4.552, 18.33], [3.187, 3.672, 18.875], [3.223, 3.655, 15.763], [1.593, 4.585, 21.344], [1.626, 4.57, 23.248], [3.186, 3.674, 23.85], [3.184, 3.672, 20.771], [0.004, 1.838, 26.378], [0.035, 1.859, 28.276], [1.593, 0.918, 28.853], [1.591, 0.915, 25.832], [-1.595, 4.59, 26.377], [-1.594, 4.591, 28.288], [-0.006, 3.674, 28.864], [-0.038, 3.655, 25.811], [3.179, 1.844, 26.366], [3.146, 1.863, 28.266], [4.77, 0.925, 28.866], [4.774, 0.959, 25.816], [1.598, 4.586, 26.368], [1.593, 4.552, 28.323], [3.187, 3.672, 28.868], [3.223, 3.655, 25.756]]}, "superlattice_after_relaxing": {"cell_A": [[6.364, 0.0, 0.0], [-3.182, 5.511, 0.0], [0.0, 0.0, 30.126]], "symbols": ["In", "N", "Al", "N", "Al", "N", "Al", "N", "Al", "N", "In", "N", "Al", "N", "Al", "N", "Al", "N", "Al", "N", "Al", "N", "Al", "N", "Al", "N", "Al", "N", "Al", "N", "Al", "N", "In", "N", "Al", "N", "Al", "N", "In", "N", "Al", "N", "Al", "N", "Al", "N", "Al", "N", "Al", "N", "Al", "N", "Al", "N", "Ga", "N", "Al", "N", "Al", "N", "Al", "N", "Ga", "N", "Al", "N", "Ga", "N", "Al", "N", "Ga", "N", "Ga", "N", "Al", "N", "Al", "N", "Al", "N", "Al", "N", "Al", "N", "Al", "N", "Al", "N", "Al", "N", "Ga", "N", "Ga", "N", "Al", "N"], "positions_A": [[0.012, 1.83, 1.239], [0.001, 1.706, 3.354], [1.596, 0.91, 3.828], [1.732, 0.86, 0.563], [-0.0, 1.809, 6.338], [0.0, 1.822, 8.251], [1.618, 0.913, 8.766], [1.602, 0.901, 5.74], [-1.6, 4.622, 1.205], [-1.721, 4.688, 3.104], [-0.004, 3.728, 3.827], [-0.001, 3.831, 0.614], [-1.613, 4.592, 6.351], [-1.616, 4.592, 8.229], [0.002, 3.696, 8.755], [0.0, 3.674, 5.95], [3.176, 1.837, 1.251], [3.177, 1.842, 3.199], [4.765, 0.909, 3.82], [4.637, 0.865, 0.632], [3.183, 1.843, 6.287], [3.184, 1.852, 8.177], [4.748, 0.912, 8.769], [4.762, 0.902, 5.735], [1.603, 4.613, 1.213], [1.718, 4.681, 3.109], [3.182, 3.698, 3.757], [3.186, 3.671, 0.644], [1.614, 4.592, 6.348], [1.618, 4.593, 8.227], [3.183, 3.665, 8.807], [3.183, 3.679, 5.685], [0.003, 1.823, 11.287], [0.004, 1.697, 13.402], [1.601, 0.902, 13.879], [1.732, 0.858, 10.634], [-1.596, 4.614, 11.258], [-1.717, 4.68, 13.154], [-0.002, 3.72, 13.877], [0.003, 3.824, 10.659], [3.182, 1.826, 11.305], [3.182, 1.834, 13.248], [4.766, 0.908, 13.875], [4.636, 0.857, 10.639], [1.6, 4.613, 11.265], [1.72, 4.678, 13.166], [3.188, 3.69, 13.806], [3.183, 3.662, 10.712], [0.003, 1.803, 16.391], [0.031, 1.83, 18.29], [1.59, 0.912, 18.874], [1.603, 0.894, 15.799], [0.006, 1.835, 21.331], [0.006, 1.835, 23.215], [1.588, 0.912, 23.856], [1.595, 0.914, 20.77], [-1.61, 4.591, 16.426], [-1.612, 4.59, 18.321], [-0.01, 3.659, 18.855], [-0.039, 3.651, 15.995], [-1.592, 4.587, 21.329], [-1.625, 4.574, 23.224], [-0.006, 3.671, 23.844], [-0.005, 3.667, 20.763], [3.178, 1.834, 16.363], [3.141, 1.857, 18.268], [4.764, 0.92, 18.89], [4.761, 0.939, 15.786], [3.173, 1.835, 21.356], [3.176, 1.872, 23.245], [4.775, 0.918, 23.841], [4.766, 0.915, 20.838], [1.615, 4.587, 16.416], [1.602, 4.549, 18.357], [3.184, 3.661, 18.895], [3.225, 3.651, 15.737], [1.588, 4.578, 21.339], [1.623, 4.567, 23.239], [3.186, 3.673, 23.831], [3.182, 3.661, 20.781], [0.004, 1.843, 26.38], [0.036, 1.869, 28.287], [1.617, 0.918, 28.811], [1.587, 0.918, 25.824], [-1.599, 4.589, 26.356], [-1.6, 4.592, 28.257], [-0.006, 3.705, 28.846], [-0.037, 3.655, 25.802], [3.18, 1.853, 26.335], [3.146, 1.881, 28.22], [4.746, 0.926, 28.827], [4.779, 0.961, 25.806], [1.603, 4.585, 26.347], [1.601, 4.553, 28.296], [3.189, 3.673, 28.854], [3.223, 3.66, 25.728]]}, "run_times": ["r²SCAN+rVV10 relaxation of a strained layer in VASP, 2 runs (32 atoms): 817 to 1,568 s each on 16 vCPUs (AMD EPYC).", "r²SCAN and HSE06 levels of a strained layer in VASP, 2 runs (32 atoms): 1,006 to 1,230 s each on 16 vCPUs (AMD EPYC, Intel Xeon).", "r²SCAN levels of a strained layer, without and with spin–orbit coupling, in VASP, 2 runs (32 atoms): 554 to 559 s each on 16 vCPUs (AMD EPYC, Intel Xeon).", "r²SCAN relaxation of the superlattice in VASP, 2 runs (96 atoms): 837 to 1,306 s each on 60 vCPUs (Intel Xeon)."]}